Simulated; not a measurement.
{"title": "First ligand exchange, on hydroxylated β-Ga₂O₃(010), with 5.8 terminal OH and 5.8 bridging OH per nm²: SiH(NMe₂)₃ binds at O–H and loses NMe₂ as HNMe₂", "sort": "first ligand exchange", "process": "Steps of this sort occur in a precursor's half-cycle of atomic layer deposition. These molecules and this surface are one of many combinations that were calculated for comparison, and need not be a working process.", "equation": "O–H* + SiH(NMe₂)₃ → O–SiH(NMe₂)₂* + HNMe₂", "notation": "A star marks what is bound to the surface. NMe₂ is dimethylamido.", "surface": "hydroxylated β-Ga₂O₃(010), with 5.8 terminal OH and 5.8 bridging OH per nm²", "molecules": ["SiH(NMe₂)₃, tris(dimethylamino)silane (3DMAS)", "HNMe₂, dimethylamine"], "series": [{"series": "on several surfaces: SiH(NMe₂)₃ binds at X–H and loses NMe₂ as HNMe₂", "what_changes": "the surface", "here": "hydroxylated β-Ga₂O₃(010), with 5.8 terminal OH and 5.8 bridging OH per nm²"}, {"series": "on hydroxylated β-Ga₂O₃(010), with 5.8 terminal OH and 5.8 bridging OH per nm²: a precursor of Si binds at O–H and loses NMe₂ as HNMe₂", "what_changes": "the rest of the precursor", "here": "SiH(NMe₂)₃"}], "method": {"slab": "The slab was cut from the bulk crystal, with 6 planes, of which the lowest 2 are held. Water was split on it, at places that were sought with the learned potential PET-MAD and ranked in r²SCAN+rVV10. Its back has the same ending, which is held too. The cell has r²SCAN+rVV10's own lattice constants. For this record DFT relaxed all but the 64 held atoms of the slab's 168 (Ga₄₈H₃₂O₈₈), in a periodic cell of 11.59 by 12.21 Å at 104° (1.37 nm²) that is 30 Å high. Any DFT that went into making the slab beforehand, as for its lattice constants, was done in our DFT code, another plane-wave PAW code.", "dft": "Plane-wave PAW DFT in VASP 6.6.1, with a cutoff of 500 eV, the Γ point alone, Gaussian smearing of 0.01 eV and a dipole correction. Each gas is one molecule in a box, at the same cutoff. The PAW datasets are VASP's C_GW_new, Ga_d, H_GW, N_GW_new, O_GW_new and Si, whose projectors are applied in real space on slabs. Structures were converged on r²SCAN+rVV10's own forces, to 0.03 eV/Å unless a doubt says otherwise, by our optimiser, in which a learned potential only chooses the next point. Each energy is then a single point from a fresh start, with its total moment held at a whole number. Where a closed shell on a slab had orbitals that polarise easily, or a narrow gap, a start with opposed moments was tried too, and a triplet if that won, if the gap was narrow or, in r²SCAN+rVV10, if one atom had filled and empty levels close together. A molecule with a small gap was tried at other total moments. Other methods began from r²SCAN+rVV10's moments, and on a slab kept an open shell's total. The lowest state is given, and that search can miss a lower one. The values in HSE06-D3(BJ), rev-vdW-DF2 and RPBE are such single points on r²SCAN+rVV10's structures, and not those methods' own minima or saddles. RPBE has no dispersion term, so can put a state that dispersion binds, as it does a large adsorbed molecule, far too high. Short launches in RPBE start each run, seed its spins, and print the charges of r²SCAN+rVV10's orbitals, which they then hold still. Their energies and forces, of which VASP can warn, aren't used.", "search": "Paths were searched with the potential PET-MAD (PET-MAD-S 1.6, learned from r²SCAN without spin), with D3(BJ) added. From 22 choices of reacting atoms it relaxed 224 poses with the bonds half made, tried to climb from 32 of them to saddles, and drove the bonds from 20 other starts, and found 44 paths, repeats included. The choices were of these sorts: at an OH bonded to one Ga, with that group's own hydrogen; at an OH bonded to one Ga, with the proton of a neighbour, an OH bonded to one Ga; at an OH bonded to one Ga, with the proton of a neighbour, an OH bonded to two Ga. A second learned potential made 186 further searches for saddles and relaxed 200 poses of the adsorbed gas. The path that is given began as the second potential's proposal. 10 of the lowest paths were then tried in DFT. The record gives one that runs downhill from the gas if there is one, and otherwise the lowest, preferring those without side reactions. Each saddle has a negative curvature in DFT, and was followed down on both sides. A lower path, or another reaction altogether, may exist. Any barrier between the gas and the path's start wasn't searched for in DFT.", "zero_point_terms": "They are harmonic, from the vibrations of 18 atoms at and around the reacting bonds, with all the others held. Each is for r²SCAN+rVV10's own states, and needn't suit a method whose value is between others. None is given for a value whose free molecule isn't wholly among those atoms. DFT's are from central differences of 0.03 Å, which soften the turning of an X–H, so that a free H₂'s or HF's reads up to about 200i cm⁻¹. "}, "known_errors": ["This sort of step missed our check against measurements. Against 4 measured apparent activation energies, of silanes with silica's OH and of water with Al–CH₃, with zero-point terms added, r²SCAN+rVV10 was off by 0.27 eV on average (31% of their mean size), and too low in 2. On the same structures the error was 0.26 eV (30%) in HSE06-D3(BJ), 0.28 eV (33%) in rev-vdW-DF2, 0.48 eV (56%) in RPBE. Of 5 differences over 0.3 eV between those cases, r²SCAN+rVV10 had the right sign in 3, and was off by 0.45 eV (55%) on average. One reference was measured in supercritical CO₂, and one is our slope through two measured rates. No barrier of a metal precursor, or on a nitride, was checked. As a rough test of energies, one molecule's ligand exchanges in r²SCAN+rVV10 released this share of a whole cycle's measured heat, which includes the film's condensation: 72% for Al₂O₃. These checks, and any counts of repeated searches, are from calculations in our DFT code, another code. On our DFT code's structures for 81 cases, VASP's barriers and energies differed from that code's by a mean 0.016 eV in r²SCAN+rVV10 (1.4% of their mean size), by 0.009 eV or less in HSE06-D3(BJ) and RPBE (under 1%), and by 0.031 eV in rev-vdW-DF2 (3%). In the 38 quickest of 64 cases that were repeated whole, r²SCAN+rVV10's values differed by a median 0.013 eV (1%). But three of those searches ended with another path or site, and had values up to fourfold, or 1.5 eV, apart.", "In 97 random steps of this kind, searched with one potential, a second search with twice the tries found a path more than 0.1 eV lower, or one with no barrier, in 16, where barriers averaged 0.9 eV. Three slower ones hadn't ended, and neither search can find a mechanism that wasn't among its routes.", "In our DFT code, a finer k-mesh moved barriers and reaction energies by under 0.01 eV on average (under 1%), and by 0.17 eV at most.", "Energies are electronic ones, extrapolated to no smearing, with no zero-point, thermal or entropy terms and no spin–orbit coupling. They hold for this slab and coverage, and the slab's size wasn't varied for this case."], "doubts": ["Some of these results are doubtful; see the notes after them."], "reacting_bonds": {"site_and_mechanism": "at an OH bonded to one Ga, with that group's own hydrogen", "bonds_to_form": ["H161–N172", "Si169–O155"], "bonds_to_break": ["O155–H161"], "bonds_free_to_break_or_stay": ["Si169–N172"]}, "outcome": "One saddle was found on the path.", "values": [{"quantity": "barrier", "definition": "The energy of the saddle less that of the adsorbed complex. The path itself starts 0.35 eV above the latter, and no barrier between those two was calculated.", "eV": {"r²SCAN+rVV10": 0.43, "HSE06-D3(BJ)": 0.45, "rev-vdW-DF2": 0.34, "RPBE": 0.13}, "agreement": "The slab's 3 methods with dispersion span 0.11 eV, or 26% of r²SCAN+rVV10's value.", "zero_point_term_to_add_eV": {"r²SCAN+rVV10": -0.06}}, {"quantity": "saddle's energy from the gas", "definition": "The energy of the saddle less that of the reactants apart. It's negative where the saddle lies below the gas's level.", "eV": {"r²SCAN+rVV10": -0.64, "HSE06-D3(BJ)": -0.54, "rev-vdW-DF2": -0.56, "RPBE": 0.67}, "agreement": "The slab's 3 methods with dispersion agree on the sign, and span 0.10 eV, or 16% of r²SCAN+rVV10's value. RPBE, without dispersion, has the opposite sign to r²SCAN+rVV10."}, {"quantity": "reverse barrier", "definition": "The energy of the saddle less that of the path's end.", "eV": {"r²SCAN+rVV10": 0.19, "HSE06-D3(BJ)": 0.15, "rev-vdW-DF2": 0.13, "RPBE": -0.31}, "agreement": "The slab's 3 methods with dispersion span 0.06 eV, or 32% of r²SCAN+rVV10's value. RPBE, without dispersion, has the opposite sign to r²SCAN+rVV10.", "zero_point_term_to_add_eV": {"r²SCAN+rVV10": -0.16}}, {"quantity": "largest rise", "definition": "Each method's own largest rise from one state to a later one, between the reactants and the products, among the states that it calculated. In r²SCAN+rVV10 it's from the adsorbed complex to the saddle.", "eV": {"r²SCAN+rVV10": 0.43, "HSE06-D3(BJ)": 0.45, "rev-vdW-DF2": 0.34, "RPBE": 0.98}, "agreement": "The slab's 3 methods with dispersion span 0.11 eV, or 26% of r²SCAN+rVV10's value.", "zero_point_term_to_add_eV": {"r²SCAN+rVV10": -0.06}}, {"quantity": "adsorption energy", "definition": "The energy of the adsorbed complex less that of the reactants apart. It's negative where the gas binds, before it reacts. Only places near the reacting sites were searched.", "eV": {"r²SCAN+rVV10": -1.07, "HSE06-D3(BJ)": -1.0, "rev-vdW-DF2": -0.9, "RPBE": 0.54}, "agreement": "The slab's 3 methods with dispersion agree on the sign, and span 0.17 eV, or 16% of r²SCAN+rVV10's value. RPBE, without dispersion, has the opposite sign to r²SCAN+rVV10."}, {"quantity": "reaction energy", "definition": "The energy of the products apart less that of the reactants apart. It's negative where the step releases energy. The surface after was relaxed from this path's end, and may not be in its lowest form.", "eV": {"r²SCAN+rVV10": -1.08, "HSE06-D3(BJ)": -1.13, "rev-vdW-DF2": -0.92, "RPBE": -0.22}, "agreement": "The slab's 3 methods with dispersion agree on the sign, and span 0.21 eV, or 19% of r²SCAN+rVV10's value. RPBE, without dispersion, has the same sign as r²SCAN+rVV10."}, {"quantity": "reaction energy to the lowest product found", "definition": "The same equation's energy, to the lowest product of a separate search over sites and conformers, which a learned potential proposed and DFT relaxed. No path to that product was calculated. This case's series take this value. Its route or site, before it relaxed: at an OH bonded to one Ga, with that group's own hydrogen. In it O154 is bonded to Si169 and Ga126; Si169 is bonded to H170, O154, N190 and N181.", "eV": {"r²SCAN+rVV10": -1.19, "HSE06-D3(BJ)": -1.19, "rev-vdW-DF2": -0.99, "RPBE": -0.22}, "agreement": "The slab's 3 methods with dispersion agree on the sign, and span 0.20 eV, or 17% of r²SCAN+rVV10's value. RPBE, without dispersion, has the same sign as r²SCAN+rVV10."}, {"quantity": "reaction energy before anything leaves", "definition": "The energy of the path's end less that of the reactants apart.", "eV": {"r²SCAN+rVV10": -0.83, "HSE06-D3(BJ)": -0.69, "rev-vdW-DF2": -0.69, "RPBE": 0.98}, "agreement": "The slab's 3 methods with dispersion agree on the sign, and span 0.14 eV, or 17% of r²SCAN+rVV10's value. RPBE, without dispersion, has the opposite sign to r²SCAN+rVV10."}, {"quantity": "desorption energy of what leaves", "definition": "The energy of the products apart less that of the path's end. It includes the surface's relaxation afterwards, and no barrier to it was searched for.", "eV": {"r²SCAN+rVV10": -0.25, "HSE06-D3(BJ)": -0.44, "rev-vdW-DF2": -0.22, "RPBE": -1.2}, "agreement": "The slab's 3 methods with dispersion agree on the sign, and span 0.22 eV, or 88% of r²SCAN+rVV10's value. RPBE, without dispersion, has the same sign as r²SCAN+rVV10.", "zero_point_term_to_add_eV": {"r²SCAN+rVV10": -0.11}}], "rate_constants": {"about": "log₁₀ of rates in s⁻¹ over one saddle at one site, by harmonic transition-state theory. Each takes its method's energies, and r²SCAN+rVV10's quantum vibrations of the atoms that the zero-point terms cover, with those under 50 cm⁻¹ raised to that. The spread is that of the methods with dispersion. It isn't the whole error, since tunnelling, other paths, anharmonic motion and the other atoms' entropy are left out. None is given where a barrier is too low for the theory, or from a molecule that the method binds by under 3kT. They haven't been checked against measurements, and aren't rates of growth or etching.", "tables": [{"of": "From the adsorbed complex over the saddle. The molecule can desorb instead, so this doesn't rank gases by how readily they react.", "rates": [{"celsius": 100, "log10_per_second": {"r²SCAN+rVV10": 6.6, "HSE06-D3(BJ)": 6.3, "rev-vdW-DF2": 7.8, "RPBE": null}, "spread_in_decades": 1.5}, {"celsius": 200, "log10_per_second": {"r²SCAN+rVV10": 7.7, "HSE06-D3(BJ)": 7.4, "rev-vdW-DF2": 8.6, "RPBE": null}, "spread_in_decades": 1.2}, {"celsius": 300, "log10_per_second": {"r²SCAN+rVV10": 8.3, "HSE06-D3(BJ)": 8.1, "rev-vdW-DF2": 9.1, "RPBE": null}, "spread_in_decades": 1.0}, {"celsius": 400, "log10_per_second": {"r²SCAN+rVV10": 8.8, "HSE06-D3(BJ)": 8.6, "rev-vdW-DF2": 9.4, "RPBE": null}, "spread_in_decades": 0.8}]}]}, "notes": ["Where two minima follow each other on the path, the saddle between them wasn't located. They can differ in conformation or in bonding.", "HSE06-D3(BJ)'s exact exchange is on VASP's coarser grid (PRECFOCK = Fast). "], "states": {"about": "All of these are r²SCAN+rVV10's, unless a key names another method. An atom's number is its place in the cell, and a bonded neighbour is any atom within about 1.3 times the sum of the covalent radii, which at a saddle can be a mere contact. Energies count from the surface before the step, with any arriving gas far away. An imaginary wavenumber is from DFT's curvature along a direction that the optimiser's model gave, so its size is roughly a lower limit. Stiff vibrations are the harmonic ones above 1300 cm⁻¹, of the atoms around the reacting bonds alone. A slab's gap and edges are those of the whole thin slab at its k-points, surface states and underside included, so they aren't the material's own. Where a molecule has no bound empty level, its LUMO is a state of its box. The dipole is the whole cell's, and is positive where its positive end is on top. Bader's charges are from VASP's smooth valence density, in basins that critic2 found, and in tests lay up to 0.23 e from those of our DFT code (about 6% of Si's, and 10% of H's). ", "in_order": [{"state": "the surface before the step", "is": "a minimum", "lengths_Å": {"O155–H161": 0.96}, "stiff_vibrations_per_cm": [2923, 3797], "bonded_neighbours_Å": {"O155": "H161 0.96, Ga127 1.87", "H161": "O155 0.96"}, "bader_charges_e": {"O155": -1.3, "H161": 0.64}, "gap_eV": {"r²SCAN+rVV10": 3.4, "HSE06-D3(BJ)": 4.62}, "band_edges_from_the_vacuum_eV": {"r²SCAN+rVV10": {"highest_filled": -6.92, "lowest_empty": -3.52}, "HSE06-D3(BJ)": {"highest_filled": -7.79, "lowest_empty": -3.17}}, "dipole_e_Å": -0.05}, {"state": "the arriving gas", "is": "a molecule of SiC₆H₁₉N₃", "lengths_Å": {"Si169–N172": 1.71}, "bonded_neighbours_Å": {"Si169": "H170 1.49, N172 1.71, N190 1.72, N181 1.72", "N172": "C173 1.45, C171 1.45, Si169 1.71"}, "bader_charges_e": {"Si169": 2.98, "N172": -1.55}, "homo_lumo_gap_eV": {"r²SCAN+rVV10": 4.68, "HSE06-D3(BJ)": 5.06}}, {"state": "the adsorbed complex", "is": "a minimum off the path, the lowest that was found with the gas whole, which may lie at another site", "energy_eV": -1.07, "lengths_Å": {"Si169–N172": 1.71, "N190–H168": 1.87, "C191–H168": 2.35}, "bonded_neighbours_Å": {"H168": "O154 0.99", "Si169": "H170 1.50, N181 1.70, N172 1.71, N190 1.75", "N172": "C171 1.44, C173 1.45, Si169 1.71", "N190": "C189 1.46, C191 1.47, Si169 1.75", "C191": "H196 1.09, H197 1.10, H195 1.10, N190 1.47"}, "bader_charges_e": {"H168": 0.67, "Si169": 2.98, "N172": -1.56, "N190": -1.51, "C191": 0.35, "sum over the atoms from the gas": 0.06}, "gap_eV": {"r²SCAN+rVV10": 1.9, "HSE06-D3(BJ)": 2.9}, "dipole_e_Å": 0.15}, {"state": "the path's start", "is": "a minimum", "energy_eV": -0.72, "lengths_Å": {"H161–N172": 1.73, "Si169–O155": 3.07, "O155–H161": 1.01, "Si169–N172": 1.76}, "other_bonds_since_the_reactants": "H149–O155 formed, and O137–H149 parted"}, {"state": "the saddle", "is": "a saddle", "energy_eV": -0.64, "lengths_Å": {"H161–N172": 1.28, "Si169–O155": 3.01, "O155–H161": 1.22, "Si169–N172": 1.8}, "angles_deg": {"O155–H161–N172": 158, "Si169–N172–H161": 97, "H161–O155–Si169": 46, "N172–Si169–O155": 55}, "imaginary_wavenumber_per_cm": 618, "bonded_neighbours_Å": {"O155": "H149 1.02, H161 1.22, Ga127 1.90", "H161": "O155 1.22, N172 1.28", "Si169": "H170 1.49, N181 1.70, N190 1.70, N172 1.80", "N172": "H161 1.28, C173 1.48, C171 1.48, Si169 1.80"}, "bader_charges_e": {"O155": -1.34, "H161": 0.58, "Si169": 2.96, "N172": -1.47}, "gap_eV": {"r²SCAN+rVV10": 2.9, "HSE06-D3(BJ)": 3.93}, "dipole_e_Å": 0.81, "other_bonds_since_the_reactants": "H149–O155 formed, and O137–H149 parted"}, {"state": "intermediate 1", "is": "a minimum", "energy_eV": -0.73, "lengths_Å": {"H161–N172": 1.05, "Si169–O155": 2.77, "O155–H161": 1.76, "Si169–N172": 1.85}, "other_bonds_since_the_reactants": "H149–O155 formed, and O137–H149 parted"}, {"state": "the path's end", "is": "a minimum", "energy_eV": -0.83, "lengths_Å": {"H161–N172": 1.03, "Si169–O155": 1.94, "O155–H161": 2.35, "Si169–N172": 1.92}, "bonded_neighbours_Å": {"O155": "H149 1.02, Ga127 1.92, Si169 1.94", "H161": "N172 1.03", "Si169": "H170 1.49, N181 1.73, N190 1.77, N172 1.92, O155 1.94", "N172": "H161 1.03, C173 1.48, C171 1.49, Si169 1.92"}, "bader_charges_e": {"O155": -1.43, "H161": 0.5, "Si169": 2.98, "N172": -1.35}, "gap_eV": {"r²SCAN+rVV10": 2.1, "HSE06-D3(BJ)": 3.11}, "dipole_e_Å": 0.54, "other_bonds_since_the_reactants": "H149–O155 formed, and O137–H149 parted"}, {"state": "the surface after the step", "is": "a minimum", "lengths_Å": {"Si169–O155": 1.63}, "stiff_vibrations_per_cm": [2107, 3012], "bonded_neighbours_Å": {"O155": "Si169 1.63, Ga127 1.88", "Si169": "H170 1.50, O155 1.63, N190 1.70, N181 1.71"}, "bader_charges_e": {"O155": -1.49, "Si169": 3.02}, "gap_eV": {"r²SCAN+rVV10": 1.77, "HSE06-D3(BJ)": 2.78}, "band_edges_from_the_vacuum_eV": {"r²SCAN+rVV10": {"highest_filled": -5.13, "lowest_empty": -3.35}, "HSE06-D3(BJ)": {"highest_filled": -5.8, "lowest_empty": -3.02}}, "dipole_e_Å": 0.06}, {"state": "the leaving gas", "is": "a molecule of C₂H₇N", "lengths_Å": {"H161–N172": 1.01}, "bonded_neighbours_Å": {"H161": "N172 1.01", "N172": "H161 1.01, C173 1.45, C171 1.45"}, "bader_charges_e": {"H161": 0.39, "N172": -1.14}, "homo_lumo_gap_eV": {"r²SCAN+rVV10": 5.13, "HSE06-D3(BJ)": 5.61}}]}, "structures": {"about": "Positions in Å of the reacting groups and the atoms that hold them, with the vacuum along +z. The slab is periodic in its plane, so two bonded atoms may be printed a cell apart. The minima and saddles are r²SCAN+rVV10's.", "the path's start": "Ga127 5.51 7.83 15.49; H149 3.63 6.73 16.54; O155 4.31 7.47 16.95; H161 3.84 8.09 17.60; Si169 3.90 7.26 19.99; H170 3.63 5.97 19.29; C171 1.66 8.01 18.63; N172 3.00 8.45 19.06; C173 2.92 9.78 19.68; H174 0.97 7.88 19.47; H175 1.72 7.07 18.08; H176 1.23 8.77 17.96; H177 3.91 10.11 20.00; H178 2.25 9.77 20.56; H179 2.53 10.51 18.96; C180 6.15 8.71 19.10; N181 5.51 7.83 20.05; C182 6.48 7.12 20.87; H183 5.42 9.31 18.55; H184 6.76 8.16 18.36; H185 6.82 9.41 19.62; H186 7.18 6.53 20.25; H187 5.98 6.44 21.56; H188 7.09 7.83 21.45; C189 3.72 7.84 22.71; N190 3.39 6.97 21.59; C191 2.47 5.90 21.95; H192 4.40 8.62 22.38; H193 4.20 7.27 23.51; H194 2.82 8.31 23.13; H195 1.51 6.30 22.31; H196 2.28 5.27 21.08; H197 2.89 5.28 22.75", "the saddle": "Ga127 5.50 7.85 15.50; H149 3.73 6.87 16.66; O155 4.35 7.60 16.99; H161 3.76 8.23 17.86; Si169 4.00 7.26 19.97; H170 3.73 5.95 19.32; C171 1.74 7.96 18.58; N172 3.10 8.43 18.94; C173 3.02 9.79 19.52; H174 1.12 7.80 19.47; H175 1.80 7.02 18.01; H176 1.25 8.71 17.96; H177 4.02 10.15 19.77; H178 2.40 9.77 20.42; H179 2.58 10.48 18.79; C180 6.27 8.69 19.07; N181 5.60 7.83 20.04; C182 6.55 7.13 20.89; H183 5.57 9.29 18.49; H184 6.88 8.11 18.37; H185 6.94 9.39 19.60; H186 7.25 6.53 20.29; H187 6.03 6.47 21.58; H188 7.14 7.85 21.47; C189 3.69 8.03 22.62; N190 3.39 7.10 21.55; C191 2.41 6.10 21.92; H192 4.44 8.76 22.29; H193 4.09 7.50 23.49; H194 2.80 8.58 22.95; H195 1.45 6.55 22.19; H196 2.24 5.41 21.09; H197 2.76 5.51 22.78", "the path's end": "Ga127 5.52 7.82 15.53; H149 3.73 6.92 16.68; O155 4.38 7.61 17.06; H161 4.12 9.56 18.35; Si169 4.45 7.18 18.95; H170 3.42 6.19 18.52; C171 2.29 8.91 18.93; N172 3.76 8.96 19.11; C173 4.10 9.68 20.36; H174 1.85 8.33 19.74; H175 2.07 8.44 17.97; H176 1.88 9.93 18.93; H177 5.19 9.69 20.48; H178 3.64 9.17 21.20; H179 3.73 10.70 20.29; C180 6.96 8.15 18.16; N181 6.18 7.24 18.97; C182 6.96 6.08 19.37; H183 6.41 9.07 17.93; H184 7.31 7.70 17.21; H185 7.87 8.45 18.70; H186 7.35 5.54 18.49; H187 6.35 5.40 19.96; H188 7.83 6.39 19.98; C189 5.10 6.97 21.75; N190 4.23 6.67 20.64; C191 3.09 5.90 21.07; H192 5.96 7.56 21.43; H193 5.48 6.05 22.22; H194 4.58 7.54 22.55; H195 2.46 6.44 21.79; H196 2.46 5.63 20.22; H197 3.40 4.96 21.57"}, "notes_on_the_results": {"doubts": ["The products apart lie below the path's end, so the surface or the molecule has rearranged, and the desorption energy is no plain binding energy.", "By the path's start, O137–H149 parted too. The equation doesn't show that, and the energies include it.", "At the path's end what is to leave is still bonded to an overfull atom (Si169–N172). No sound way on from there was found, so a higher saddle may follow."]}, "run_times": ["search for the step's paths with the learned potential PET-MAD and D3(BJ) (197 atoms): 8,696 s on 16 vCPUs (AMD EPYC).", "first guesses at the step's saddles with the learned potential PET-MAD and D3(BJ) (197 atoms): 811 s on 16 vCPUs (AMD EPYC).", "searches for saddles and their ends with a learned potential, and not DFT, 3 runs (197 atoms): 38 to 450 s each on one shared H100.", "turning groups about their bonds, with no energies: 6 s on 4 vCPUs (AMD EPYC).", "relaxations with a learned potential, and not DFT, 2 runs (187 to 197 atoms): 33 to 41 s each on one shared H100.", "checks of the proposed structures with the learned potential PET-MAD and D3(BJ), 2 runs (197 atoms): 69 to 761 s each on 8 vCPUs (AMD EPYC).", "r²SCAN+rVV10 relaxation in VASP, with the learned potential PET-MAD choosing the steps, 10 runs (168 to 197 atoms): 1,170 to 5,363 s each on 32 vCPUs (AMD EPYC, Intel Xeon).", "r²SCAN+rVV10 single point in VASP, after a rough start in RPBE, 14 runs (168 to 197 atoms): 730 to 2,995 s each on 32 vCPUs (AMD EPYC, Intel Xeon).", "r²SCAN+rVV10 relaxation of a molecule in VASP, with the learned potential PET-MAD choosing the steps, 3 runs (10 to 29 atoms): 125 to 1,168 s each on 8 vCPUs (AMD EPYC, Intel Xeon).", "r²SCAN+rVV10 single point of a molecule in VASP, after a rough start in RPBE, 3 runs (10 to 29 atoms): 136 to 243 s each on 8 vCPUs (AMD EPYC, Intel Xeon).", "r²SCAN+rVV10 search for saddles and their ends in VASP, with the learned potential PET-MAD choosing the steps, 2 runs (197 atoms): 36,874 to 38,844 s each on 32 vCPUs (AMD EPYC).", "search for the lowest product with the learned potential PET-MAD and D3(BJ) (197 atoms): 954 s on 16 vCPUs (AMD EPYC).", "relaxations with the learned potential PET-MAD and D3(BJ) (187 atoms): 356 s on 16 vCPUs (AMD EPYC).", "rev-vdW-DF2 single point in VASP, after a rough start in RPBE, 6 runs (168 to 197 atoms): 621 to 1,085 s each on 16 vCPUs (AMD EPYC, Intel Xeon).", "RPBE single point in VASP, after a rough start in RPBE, 6 runs (168 to 197 atoms): 506 to 810 s each on 16 vCPUs (AMD EPYC, Intel Xeon).", "HSE06-D3(BJ) single point in VASP, after a rough start in RPBE, 6 runs (168 to 197 atoms): 1,313 to 2,220 s each on 32 vCPUs (AMD EPYC, Intel Xeon).", "rev-vdW-DF2 single point of a molecule in VASP, after a rough start in RPBE, 2 runs (10 to 29 atoms): 66 to 4,608 s each on 8 vCPUs (AMD EPYC).", "RPBE single point of a molecule in VASP, after a rough start in RPBE, 2 runs (10 to 29 atoms): 33 to 1,524 s each on 8 vCPUs (AMD EPYC).", "HSE06-D3(BJ) single point of a molecule in VASP, after a rough start in RPBE, 2 runs (10 to 29 atoms): 47 to 166 s each on 8 vCPUs (AMD EPYC, Intel Xeon).", "r²SCAN+rVV10 force constants by finite differences in VASP, 5 runs (168 to 197 atoms): 9,406 to 29,470 s each on 32 vCPUs (AMD EPYC, Intel Xeon).", "r²SCAN+rVV10 force constants by finite differences in VASP, 2 runs (10 to 29 atoms): 1,930 to 8,255 s each on 8 vCPUs (AMD EPYC, Intel Xeon)."]}